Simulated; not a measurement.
{"formula": "FePd2Au", "space_group": "P4/mmm", "property": "electric field gradients and quadrupole couplings", "method": {"name": "r²SCAN", "program": "our DFT code", "known_error": "These runs use our DFT code's usual PAW data, as the ground state did."}, "notes": ["The gradients are for atoms at rest. Vzz is the tensor's principal value of largest size. A coupling is the size of eQVzz/h, for the isotope's tabulated quadrupole moment Q (Stone, IAEA, INDC(NDS)-0833, 2021).", "Spin–orbit coupling is left out, which can move the gradients at and beside Au. In our tests it moved some heavy elements' by next to nothing, and Bi's in Bi₂Se₃ by over half.", "The remaining notes are on the crystal's structure and ground state.", "r²SCAN puts the magnetic metals Cr, Fe and Co too low in energy beside many of their compounds, so one that has been made can seem unstable, most of all where that element is among its competing phases.", "r²SCAN can give a metal moments that are too large, or that the real one lacks, and can choose the wrong order."], "caution": "Some of these results are doubtful; see the notes after them.", "values": {"sites": {"Fe": {"Vzz_1e21_V_per_m2": 6.63, "asymmetry": 0.38}, "Pd": {"Vzz_1e21_V_per_m2": -5.87, "asymmetry": 0.58, "isotope": "105Pd", "quadrupole_coupling_size_MHz": 93.6, "highest_NQR_line_MHz": 26.6}, "Au": {"Vzz_1e21_V_per_m2": -9.35, "asymmetry": 0.17, "Vzz_axis": "along c", "isotope": "197Au", "quadrupole_coupling_size_MHz": 124, "highest_NQR_line_MHz": 62.2}}}, "structure": {"cell": {"a": 3.984, "c": 3.791}, "sites": [["Fe", "1a", 0, 0, 0], ["Pd", "2e", 0, 0.5, 0.5], ["Au", "1c", 0.5, 0.5, 0]], "relaxed_in": "r²SCAN", "starting_structure": "a calculated one from the Alexandria database"}, "ground_state": {"method": "r²SCAN", "program": "our DFT code", "energy_above_hull_meV_per_atom": 23, "magnetic_order": "antiferromagnetic"}, "notes_on_the_results": {"notes": ["By Löwdin's projections in our DFT code, Au's d orbitals hold 9.69 electrons, and dxy + dx²−y² − (dxz + dyz)/2 − dz² is −0.02, with z along the axis of Vzz. These counts move charge from anions to cations, so they compare only between sites with like neighbours, and to about 0.03 electron. A positive imbalance makes Vzz more positive, but uneven p orbitals, which aren't counted, often outweigh it.", "The gradient at Pd is what is left of large parts that cancel. In our repeats of gradients over 0.3 × 10²¹ V/m² that passed our other checks, our DFT code's and VASP's sizes differed by over a quarter at 3 of 36 sites of Pd.", "The gradient at Au is less sure than the known error says. Those of linear gold(I) were 11 to 38% too small, and those of square-planar gold(III) up to 1.9 mm/s off, most of all where the measured one is near zero.", "At Fe and Pd, a coarser mesh of k-points may change the gradient by up to a quarter, or by 0.04 × 10²¹ V/m² where it is small.", "The gradients are those of the magnetic state, whose order, uneven filling of the orbitals or slight distortion can give a site a gradient or an asymmetry that the structure's symmetry forbids. Where it makes a site's atoms differ, the largest is given. Vzz runs from −5.87 to −4.33 at Pd. An NQR line leaves out the hyperfine field of that order, which would split it.", "The remaining notes are on the crystal's structure and ground state.", "The crystal lies 23 meV per atom above another structure of this formula, one from OQMD in space group P4/mmm too but with its atoms arranged differently."]}, "run_times": {"this_property": ["Our DFT code, r²SCAN single point with electric field gradients (8 atoms, 3,328 k-points, spin-polarised): 2.4 min on 16 vCPUs (Intel Xeon).", "Our DFT code, r²SCAN single point with electric field gradients on a coarser k-mesh as a check (8 atoms, 1,560 k-points, spin-polarised): 29 s on 16 vCPUs (Intel Xeon).", "Our DFT code, r²SCAN single point (8 atoms, 1,728 k-points, spin-polarised): 50 s on 16 vCPUs (AMD EPYC).", "Together these used 59 vCPU-minutes."]}}